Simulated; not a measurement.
{"formula": "CuAl2Cr3S8", "space_group": "R3m", "property": "altermagnetism and spin splitting", "method": {"name": "r²SCAN", "program": "dft", "known_error": "Its classing of a given order agreed with a second analysis for all 137 antiferromagnets in our tests, so it is as sure as the calculated order and structure."}, "notes": ["These values belong to the calculated collinear order, which may well not be the real one, and another order would have others.", "In the calculated order, spins are parallel out to 3.42 Å, and opposed in 2/3 of the Cr–Cr pairs at 3.59 Å. The real crystal's pattern can be another.", "The remaining notes are on the crystal's structure and ground state.", "r²SCAN can choose the wrong magnetic order, or give one to a crystal that really has none."], "caution": "The crystal's structure or ground state is in some doubt; see the notes after the results.", "values": {"is_altermagnet": false, "largest_spin_moment_within_a_sphere_μB": 2.73}, "structure": {"cell": {"a": 7.019, "c": 17.247}, "sites": [["Cu", "3a", 0, 0, 0], ["Al", "3a", 0, 0, 0.2509], ["Al", "3a", 0, 0, 0.6333], ["Cr", "9b", 0.1707, 0.8293, 0.4584], ["S", "3a", 0, 0, 0.3826], ["S", "3a", 0, 0, 0.8678], ["S", "9b", 0.1571, 0.8429, 0.713], ["S", "9b", 0.1775, 0.8225, 0.2082]], "relaxed_in": "r²SCAN", "starting_structure": "a calculated one from the Materials Project"}, "ground_state": {"method": "r²SCAN", "program": "dft", "energy_above_hull_meV_per_atom": 0, "magnetic_order": "antiferromagnetic"}, "notes_on_the_results": {"notes": ["It isn't an altermagnet, since a translation takes one spin's atoms to the other's, which makes the two spins' bands the same at every k-point. None of the orders that were searched is one.", "The remaining notes are on the crystal's structure and ground state.", "Without a U, the gap in r²SCAN of a compound with moments on an open d shell can be several times too narrow."]}}